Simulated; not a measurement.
{"formula": "Zr2ZnGa3", "space_group": "Fmmm", "property": "plasma frequency and Fermi velocity", "method": {"name": "r²SCAN", "program": "The DFT code and BoltzTraP2 26.3.1", "known_error": "In our tests on 28 metals, its plasma frequencies missed the measured ones by 13% in the median and were mostly too high, most of all in the magnets Fe and FeSn, at 1.7 and 2.6 times the measured."}, "notes": ["BoltzTraP2 interpolated the bands from 175 irreducible k-points. The sums over the Fermi surface are at 300 K, without spin–orbit coupling. The plasma frequency is Drude's, unscreened. All electrons are taken to have one mean free path λ, which isn't calculated. Correlations that make electrons heavier are left out."], "values": {"plasma_frequency_eV": 4.01, "rms_fermi_velocity_1e5_m_per_s": 6.12, "resistivity_times_mean_free_path_1e-16_ohm_m2": 19.4, "lowest_plasma_frequency_eV": 2.46, "highest_plasma_frequency_eV": 6.0, "resistivity_times_mean_free_path_along_best_axis_1e-16_ohm_m2": 9.14, "resistivity_times_mean_free_path_along_worst_axis_1e-16_ohm_m2": 44.4}, "structure": {"cell": {"a": 6.675, "b": 8.456, "c": 14.65}, "sites": [["Zr", "8f", 0.25, 0.25, 0.25], ["Zr", "8g", 0.2485, 0, 0], ["Zn", "8i", 0, 0, 0.3334], ["Ga", "8i", 0, 0, 0.1683], ["Ga", "16m", 0, 0.2475, 0.4161]], "relaxed_in": "r²SCAN", "starting_structure": "a calculated one from the Alexandria database"}, "ground_state": {"method": "r²SCAN", "program": "dft", "energy_above_hull_meV_per_atom": 48, "magnetic_order": "none"}, "notes_on_the_results": {"notes": ["The plasma frequency is 6.00 eV along a, 2.49 along c and 2.46 along b, with a root mean square of 4.01. On their own k-mesh, these sums have 0.28 states per eV and atom at the Fermi level.", "The resistivity times λ is 9.14 × 10⁻¹⁶ Ω m² along a, 43.3 along c and 44.4 along b, with a harmonic mean of 19.4."]}, "run_times": {"this_property": ["r²SCAN single point with band energies, 3 runs (12 atoms, 240 k-points): from 11 s (bands at 79 k-points) to 33 s (bands at 320 k-points) on 16 vCPUs (Intel Xeon), summing to 71 s.", "BoltzTraP2, band interpolation and Boltzmann transport, 2 runs (12 atoms, 5 bands): 4 s (79 irreducible k-points) and 4 s (175 irreducible k-points) on 4 vCPUs (AMD EPYC).", "Together these used 19 vCPU-minutes."]}}